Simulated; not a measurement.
{"formula": "Cs3Ca2HgF9", "space_group": "P-3m1", "property": "effective masses", "method": {"name": "r²SCAN without spin–orbit coupling or phonons, as the bare bands' conductivity masses, averaged over each edge's carriers at 300 K", "program": "The DFT code and BoltzTraP2 26.3.1", "known_error": "We have no test on bands as narrow as its holes', whose masses depend strongly on the functional, and whose real carriers often hop as small polarons, while in our tests the electrons' masses of 12 semiconductors were 8% off HSE06's."}, "notes": ["A carrier's mass is the harmonic mean over directions.", "The distance to the next band is the least at one k-point, among the states within 0.1 eV of the edge.", "Spin–orbit coupling on its heavy atoms can change the masses markedly.", "The remaining notes are on the crystal's structure and ground state.", "The gap of a halide in r²SCAN is typically 25 to 35% too narrow, by our tests.", "With spin–orbit coupling a gap in r²SCAN is usually too narrow, so it needn't be nearer the real one than the gap without."], "values": {"electron_mass_mₑ": 1.4, "electron_masses_by_direction_mₑ": {"in the ab plane": 1.4, "along c": 1.5}, "electron_density_of_states_mass_mₑ": 1.3, "effective_density_of_conduction_states_at_300_K_per_cm3": 3.6e+19, "conduction_bottom_at": "Γ", "distance_to_the_next_conduction_band_eV": 3.52, "hole_mass_mₑ": 15, "hole_masses_by_direction_mₑ": {"in the ab plane": 14, "along c": 18}, "hole_density_of_states_mass_mₑ": 24, "effective_density_of_valence_states_at_300_K_per_cm3": 3e+21, "valence_top_at": "A", "distance_to_the_next_valence_band_eV": 0.0}, "structure": {"cell": {"a": 6.417, "c": 7.868}, "sites": [["Cs", "1a", 0, 0, 0], ["Cs", "2d", "1/3", "2/3", 0.3387], ["Ca", "2d", "1/3", "2/3", 0.8386], ["Hg", "1b", 0, 0, 0.5], ["F", "3e", 0.5, 0, 0], ["F", "6i", 0.1693, 0.8307, 0.6706]], "relaxed_in": "r²SCAN", "starting_structure": "a calculated one from the Alexandria database"}, "ground_state": {"method": "r²SCAN", "program": "dft", "energy_above_hull_meV_per_atom": 1, "magnetic_order": "none"}, "notes_on_the_results": {"notes": ["Two bands meet at the valence top, to within 5 meV."]}, "run_times": {"this_property": ["r²SCAN single point with band energies, 2 runs (15 atoms, 36 k-points): 12 s (bands at 14 k-points) and 21 s (bands at 31 k-points) on 4 vCPUs (Intel Xeon).", "r²SCAN single point with band energies, 3 runs (15 atoms, 36 k-points): from 20 s (bands at 320 k-points) to 22 s (bands at 156 k-points) on 16 vCPUs, summing to 63 s.", "BoltzTraP2, band interpolation and Boltzmann transport (15 atoms, 3 bands, 165 irreducible k-points): 3 s on 4 vCPUs (AMD EPYC).", "Together these used 19 vCPU-minutes."]}}